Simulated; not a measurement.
{"material": "amorphous SiO₂/largely crystalline HfO₂ with an oxide layer of 75% Ti and 25% Sr", "family": "dipole layers between amorphous silica and largely crystalline hafnia", "design": {"dopant": "Ti", "codopant": "Sr", "share": 25}, "added_cations_1e14_per_cm2": {"Sr": 1.81, "Ti": 5.44}, "method": "Learned potentials made this structure. NEP89 quenched the two films, and PET-MAD relaxed them, and then, with every mass set to 25 u, melted the middle of the stack at 5000 K, held it at 3200 K for 4.5 ps, cooled it to 1400 K in 9 ps and then to 100 K, and relaxed it. r²SCAN at 500 eV (PAW, Γ point, dipole correction) then relaxed it for up to 12 steps, towards 0.12 eV/Å. Atoms tagged 0 stayed where the potentials put them, and those tagged 2 moved as one body. The undoped stacks' and crystalline oxides' values were calculated beforehand in the DFT code, with the same PAW files. A threshold shift is the vacuum step of a blank, which is the same stack with a layer of HfO₂, less this stack's.", "check_against_measurements": "This method missed its check: for six elements, differences between mean shifts were 0.32 V off, where 0.25 was allowed and predicting no change gives 0.44. That supports a large change's direction, and not its size. The other quantities are unchecked. Measured with Sr alone, in other stacks: the most negative of five caps of unknown dose (Kirsch et al., Applied Physics Letters, 2008), whose shifts were 0.25 to 0.6 V in size (Sivasubramani et al., VLSI Symposium 2007). Measured with Ti alone, in other stacks: about +0.25 V for 1 nm of its oxide (Maeng et al., Applied Physics Letters 96, 082905, 2010).", "limits": "There is no silicon channel, gate metal or fixed charge, and the layer was put at the interface by hand. The potentials have no explicit long-range electrostatics. PET-MAD's energies favour large dipoles more than r²SCAN's do, so it probably exaggerates differences between layers. The slab's free faces can set its gap. The melt's height is fixed by an assumed volume for each oxide, which the added thickness mostly repeats.", "note": "This is one small glass. Its step scatters from glass to glass by 0.6 to 1.2 V, depending on the layer, so only the mean of many is a prediction. A state's shares are as the DFT code divides it among the atoms, and another division would give other shares.", "zero_of_the_shifts": "The blank only adds HfO₂ to HfO₂, which should shift nothing, yet its vacuum step lies 0.26 ± 0.05 V from that of the stack with no layer, for an unknown cause. So the zero of these shifts is unsure by about that much, and those from the blank were mostly more negative than the measured ones.", "threshold_shift_of_all_cells_V": {"mean": -0.443, "standard_error": 0.079, "cells": 128, "mean_from_the_stack_with_no_layer": -0.178}, "r2SCAN": {"vacuum_step_hafnia_less_silica_eV": -1.715, "slab_gap_eV": 3.233, "highest_filled_state_shares": {"Si": 0.03, "O": 0.95, "Hf": 0.0, "Ti": 0.01, "Sr": 0.0}, "lowest_empty_state_shares": {"Si": 0.01, "O": 0.19, "Hf": 0.01, "Ti": 0.78, "Sr": 0.0}, "threshold_shift_V": -0.217, "largest_force_left_eV_per_angstrom": 0.084, "dopants": {"Sr": {"effective_coordination_number": 5.16, "oxygen_bond_angstrom": 2.54, "share_of_its_oxygens_on_Si": 0.7, "share_of_its_oxygens_on_Hf": 0.1}, "Ti": {"effective_coordination_number": 4.2, "oxygen_bond_angstrom": 1.859, "share_of_its_oxygens_on_Si": 0.55, "share_of_its_oxygens_on_Hf": 0.27}}, "Si_O_Si_bridges": 40, "oxygens_on_one_Si": 16, "O_O_bonds": 0}, "structure_from_the_learned_potentials": {"cell_angstrom": [10.5, 10.5, 29.0], "elements": "Si O O O O Si Si O O O Si O Si O O Si Si O Si Si O O O O O O O Si O O Si O O O O O O O Si O Si Si O O Si O Si O O O O Si O O O O Si O O O Si O O Si O O Si O O Si Si Si O Hf Hf O O O O O O O O Hf O Hf O O O O O Hf O Hf O Hf O O O O O Hf Hf O O Hf Hf O O O O O Hf Hf O O O O Hf Hf O O O O Hf Hf O O O O Hf Hf O O Hf Hf O Hf Hf O O O Hf O O Ti Ti O Ti O Ti O Sr O O O Ti O Sr O O Ti O O O O", "tags": "0000010110110111001010101011001011000011011001010110110111100001101001002212221211111122212121211221211122121112221111221221121112222221122122111111111111111111111111", "positions_angstrom": [[2.89, 8.423, 5.815], [7.888, 6.806, 6.163], [8.286, 2.009, 7.141], [9.665, 8.575, 5.667], [4.387, 8.602, 5.239], [0.212, 9.855, 16.219], [6.776, 9.222, 8.696], [4.066, 3.168, 9.956], [7.245, 8.012, 15.633], [8.072, 8.752, 7.832], [0.504, 8.562, 10.7], [9.732, 7.786, 9.973], [1.938, 3.24, 6.882], [7.428, 0.006, 9.522], [5.398, 1.552, 13.448], [9.251, 6.18, 9.867], [1.843, 8.073, 8.356], [3.144, 2.26, 6.402], [6.772, 9.594, 15.88], [1.388, 6.0, 6.356], [6.405, 2.128, 10.495], [4.971, 0.527, 5.65], [0.824, 7.89, 12.114], [1.742, 9.541, 5.457], [10.476, 5.399, 10.547], [8.966, 5.626, 8.351], [7.933, 5.854, 10.8], [7.684, 1.149, 10.653], [0.643, 9.047, 7.815], [0.4, 2.81, 6.578], [0.112, 1.239, 10.206], [2.182, 4.626, 6.119], [4.718, 7.383, 12.121], [0.012, 5.718, 17.682], [7.006, 9.18, 5.404], [5.868, 2.868, 6.094], [1.496, 6.551, 7.888], [10.315, 5.756, 6.059], [3.976, 7.226, 13.578], [6.14, 8.319, 9.923], [8.16, 8.385, 6.238], [6.336, 0.32, 13.059], [7.673, 0.612, 12.191], [10.125, 0.452, 6.187], [8.85, 5.644, 6.728], [1.438, 2.123, 10.635], [0.329, 9.528, 6.277], [1.926, 8.318, 9.911], [4.987, 1.571, 8.153], [9.178, 1.828, 10.728], [7.323, 7.833, 12.299], [9.874, 1.693, 7.159], [0.23, 10.195, 10.8], [5.533, 9.773, 12.121], [2.157, 7.042, 5.379], [8.646, 5.731, 15.982], [5.932, 8.301, 11.554], [2.226, 4.638, 11.071], [2.677, 6.278, 13.323], [5.635, 9.435, 7.569], [4.702, 1.822, 6.561], [6.578, 3.609, 8.455], [3.113, 8.473, 7.432], [7.987, 6.262, 12.401], [0.045, 0.447, 17.508], [1.97, 3.516, 8.467], [2.422, 3.43, 10.045], [10.328, 1.296, 8.644], [8.047, 4.34, 6.264], [5.468, 2.672, 9.283], [7.188, 3.207, 6.986], [5.518, 9.542, 5.956], [3.445, 2.033, 21.933], [10.444, 0.563, 23.326], [1.752, 7.117, 17.884], [6.94, 2.032, 21.938], [5.189, 4.52, 23.703], [5.195, 6.961, 23.754], [3.529, 6.052, 18.082], [5.196, 9.77, 23.699], [7.081, 8.23, 18.235], [3.559, 8.526, 17.946], [8.452, 5.787, 19.088], [3.419, 9.865, 19.533], [5.434, 0.491, 19.346], [10.328, 4.733, 19.574], [10.441, 4.56, 21.746], [10.439, 7.284, 21.941], [10.45, 9.812, 21.742], [8.669, 0.529, 19.363], [1.697, 9.767, 23.697], [5.208, 7.205, 18.36], [3.442, 4.561, 21.747], [3.38, 4.766, 19.614], [10.442, 2.035, 21.94], [7.002, 4.458, 19.627], [1.801, 8.655, 20.026], [3.442, 7.282, 21.943], [8.69, 4.52, 23.701], [8.72, 3.506, 20.21], [6.947, 7.28, 21.934], [1.614, 2.046, 18.461], [8.801, 7.178, 17.452], [5.376, 5.803, 19.761], [1.696, 1.708, 23.749], [3.445, 0.562, 23.324], [4.968, 2.122, 18.281], [8.688, 6.964, 23.761], [10.428, 8.129, 18.382], [9.506, 6.422, 12.852], [1.514, 0.635, 19.8], [3.448, 9.806, 21.742], [6.943, 5.814, 23.33], [8.691, 3.15, 22.228], [5.104, 3.32, 20.02], [3.528, 8.629, 14.323], [7.008, 2.856, 18.276], [6.231, 5.955, 17.052], [6.941, 0.565, 23.328], [8.692, 8.4, 22.226], [5.149, 8.579, 20.052], [1.69, 4.516, 23.702], [8.696, 9.773, 23.694], [5.211, 9.631, 16.259], [8.56, 1.694, 17.636], [1.692, 8.398, 22.225], [8.915, 2.814, 16.0], [10.26, 3.152, 18.143], [3.251, 3.307, 18.175], [5.19, 1.713, 23.756], [5.192, 3.152, 22.228], [5.195, 8.398, 22.227], [1.686, 6.959, 23.755], [6.943, 9.81, 21.745], [10.438, 5.812, 23.331], [7.061, 9.729, 19.624], [1.588, 3.365, 20.056], [1.693, 3.15, 22.226], [3.44, 5.812, 23.333], [3.287, 3.585, 14.503], [8.69, 1.713, 23.755], [6.944, 4.558, 21.746], [10.418, 9.731, 19.617], [9.614, 8.653, 16.116], [3.272, 0.8, 18.002], [4.338, 2.146, 14.83], [6.681, 6.249, 15.293], [0.972, 3.814, 15.772], [0.95, 5.812, 12.06], [8.728, 8.66, 20.218], [2.128, 5.068, 14.763], [4.956, 6.537, 14.682], [9.371, 8.802, 13.621], [7.552, 0.101, 16.898], [7.141, 5.527, 13.567], [1.958, 6.353, 16.001], [9.878, 4.289, 16.425], [1.594, 5.877, 19.635], [0.988, 2.142, 13.937], [1.664, 9.124, 16.492], [0.135, 0.123, 14.816], [3.395, 9.606, 15.842], [5.266, 2.293, 16.301], [7.027, 10.161, 14.373], [3.096, 0.783, 15.113], [0.809, 4.644, 13.448]]}, "structure_after_r2SCAN": {"cell_angstrom": [10.5, 10.5, 29.0], "elements": "Si O O O O Si Si O O O Si O Si O O Si Si O Si Si O O O O O O O Si O O Si O O O O O O O Si O Si Si O O Si O Si O O O O Si O O O O Si O O O Si O O Si O O Si O O Si Si Si O Hf Hf O O O O O O O O Hf O Hf O O O O O Hf O Hf O Hf O O O O O Hf Hf O O Hf Hf O O O O O Hf Hf O O O O Hf Hf O O O O Hf Hf O O O O Hf Hf O O Hf Hf O Hf Hf O O O Hf O O Ti Ti O Ti O Ti O Sr O O O Ti O Sr O O Ti O O O O", "tags": "0000010110110111001010101011001011000011011001010110110111100001101001002212221211111122212121211221211122121112221111221221121112222221122122111111111111111111111111", "positions_angstrom": [[2.89, 8.423, 5.815], [7.888, 6.806, 6.163], [8.286, 2.009, 7.141], [9.665, 8.575, 5.667], [4.387, 8.602, 5.239], [0.155, 9.238, 16.069], [6.776, 9.222, 8.696], [4.074, 3.127, 9.958], [7.097, 7.587, 15.371], [8.072, 8.752, 7.832], [0.465, 8.5, 10.72], [9.664, 7.756, 10.002], [1.938, 3.24, 6.882], [7.409, -0.016, 9.535], [5.3, 1.299, 13.338], [9.245, 6.142, 9.847], [1.843, 8.073, 8.356], [3.144, 2.26, 6.402], [6.639, 9.13, 15.753], [1.388, 6.0, 6.356], [6.421, 2.112, 10.499], [4.971, 0.527, 5.65], [0.717, 7.8, 12.125], [1.742, 9.541, 5.457], [10.49, 5.34, 10.438], [8.966, 5.626, 8.351], [7.907, 5.676, 10.677], [7.668, 1.1, 10.684], [0.643, 9.047, 7.815], [0.4, 2.81, 6.578], [0.106, 1.191, 10.197], [2.182, 4.626, 6.119], [4.535, 7.182, 11.852], [-0.025, 4.9, 17.637], [7.006, 9.18, 5.404], [5.868, 2.868, 6.094], [1.496, 6.551, 7.888], [10.315, 5.756, 6.059], [3.809, 7.013, 13.32], [6.163, 8.221, 9.85], [8.16, 8.385, 6.238], [6.285, 0.081, 13.018], [7.621, 0.479, 12.189], [10.125, 0.452, 6.187], [8.85, 5.644, 6.728], [1.44, 2.067, 10.62], [0.329, 9.528, 6.277], [1.886, 8.279, 9.922], [4.987, 1.571, 8.153], [9.177, 1.75, 10.777], [7.146, 7.499, 12.259], [9.874, 1.693, 7.159], [0.233, 10.154, 10.806], [5.512, 9.537, 12.062], [2.157, 7.042, 5.379], [8.647, 5.14, 15.857], [5.836, 8.074, 11.446], [2.233, 4.597, 11.027], [2.493, 6.064, 13.252], [5.635, 9.435, 7.569], [4.702, 1.822, 6.561], [6.578, 3.609, 8.455], [3.113, 8.473, 7.432], [7.897, 5.97, 12.28], [0.01, -0.325, 17.471], [1.97, 3.516, 8.467], [2.43, 3.379, 10.028], [10.328, 1.296, 8.644], [8.047, 4.34, 6.264], [5.483, 2.66, 9.284], [7.188, 3.207, 6.986], [5.518, 9.542, 5.956], [3.443, 0.953, 21.74], [10.442, -0.518, 23.133], [1.78, 6.196, 17.988], [6.938, 0.952, 21.745], [5.188, 3.44, 23.51], [5.194, 5.881, 23.561], [3.488, 5.032, 17.948], [5.194, 8.689, 23.506], [7.056, 7.269, 18.031], [3.522, 7.522, 17.869], [8.408, 4.752, 18.913], [3.443, 8.874, 19.359], [5.374, -0.521, 19.198], [10.32, 3.744, 19.41], [10.44, 3.48, 21.553], [10.437, 6.204, 21.748], [10.448, 8.731, 21.549], [8.666, -0.444, 19.302], [1.695, 8.686, 23.504], [5.152, 6.23, 18.148], [3.44, 3.481, 21.555], [3.394, 3.713, 19.442], [10.441, 0.955, 21.747], [6.982, 3.469, 19.485], [1.813, 7.579, 19.859], [3.441, 6.201, 21.75], [8.689, 3.44, 23.509], [8.736, 2.366, 19.931], [6.945, 6.2, 21.742], [1.626, 1.048, 18.319], [8.878, 6.445, 17.346], [5.394, 4.765, 19.495], [1.695, 0.628, 23.557], [3.444, -0.518, 23.132], [4.95, 1.124, 18.077], [8.687, 5.884, 23.568], [10.532, 7.366, 18.138], [9.402, 6.171, 12.775], [1.586, -0.403, 19.66], [3.447, 8.726, 21.55], [6.941, 4.734, 23.137], [8.689, 2.07, 22.035], [5.05, 2.272, 19.856], [3.433, 8.459, 13.984], [6.894, 1.948, 18.14], [5.992, 5.247, 16.582], [6.94, -0.516, 23.136], [8.69, 7.32, 22.033], [5.182, 7.548, 19.883], [1.688, 3.436, 23.509], [8.695, 8.693, 23.501], [5.066, 9.173, 16.107], [8.604, 0.983, 17.728], [1.69, 7.317, 22.033], [8.755, 2.144, 16.072], [10.405, 2.281, 17.959], [3.234, 2.305, 17.987], [5.189, 0.633, 23.563], [5.19, 2.072, 22.035], [5.194, 7.318, 22.034], [1.685, 5.878, 23.563], [6.941, 8.73, 21.552], [10.436, 4.732, 23.138], [7.045, 8.744, 19.424], [1.621, 2.319, 19.916], [1.692, 2.07, 22.033], [3.438, 4.732, 23.14], [3.309, 3.387, 14.46], [8.689, 0.633, 23.562], [6.942, 3.478, 21.554], [10.397, 8.836, 19.472], [9.571, 8.024, 15.992], [3.253, -0.187, 17.767], [4.244, 1.854, 14.723], [6.475, 5.866, 14.973], [0.766, 3.288, 15.43], [0.883, 5.63, 12.011], [8.736, 7.611, 19.98], [1.979, 4.669, 14.609], [4.827, 6.31, 14.368], [9.178, 8.481, 13.542], [7.44, -0.589, 16.944], [7.058, 5.095, 13.346], [1.826, 5.789, 15.97], [9.747, 3.636, 16.279], [1.594, 4.826, 19.564], [0.814, 1.635, 13.672], [1.686, 8.685, 16.175], [-0.038, -0.322, 14.778], [3.277, 9.342, 15.556], [5.203, 1.658, 16.158], [6.941, 9.897, 14.336], [2.921, 0.549, 14.915], [0.725, 4.29, 13.212]]}, "run_times": ["melt and quench of 2 cells with the learned potential PET-MAD, 64 runs (166 atoms): 2,059 to 6,243 s each on 4 vCPUs (AMD EPYC, Intel Xeon).", "r²SCAN relaxation, 128 runs (166 atoms): 95 to 902 s each on 16 vCPUs (AMD EPYC, Intel Xeon).", "HSE06 single point, 4 runs (166 atoms): 474 to 616 s each on 16 vCPUs (AMD EPYC)."]}